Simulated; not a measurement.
{"formula": "SnH2F2", "space_group": "P2_1", "property": "spin–orbit splittings at the band edges", "method": {"name": "r²SCAN with spin–orbit coupling", "program": "dft", "known_error": "In our tests on 11 semiconductors with no atom heavier than tellurium, r²SCAN's split-off energies were typically 5% under the measured ones (in Carrier and Wei, arXiv:cond-mat/0403409), while its gaps are usually too narrow, and its spin splittings have had only one test against measurement (Sakano et al., arXiv:1205.3005)."}, "notes": ["The bands, and so the gap, were made self-consistent with spin–orbit coupling, with no atom moved.", "Coordinates of k are in the reciprocal axes of the conventional cell.", "The remaining notes are on the crystal's structure and ground state.", "The gap in r²SCAN+rVV10 is typically 20 to 30% too narrow, by our tests."], "caution": "The crystal's structure or ground state is in some doubt; see the notes after the results.", "values": {"r²SCAN_gap_without_the_coupling_eV": 4.12, "r²SCAN_gap_with_the_coupling_eV": 4.09, "valence_top_at": "near k = (0.11, 0, −0.14)", "conduction_bottom_at": "near k = (0.47, 0, −0.49)", "valence_spin_splitting_meV": 9, "valence_spin_splitting_coefficient_α_eV_Å": "under 0.05", "conduction_spin_splitting_meV": 14, "conduction_spin_splitting_coefficient_α_eV_Å": 0.24}, "structure": {"cell": {"a": 5.17, "b": 4.761, "c": 5.933, "beta": 103.29}, "sites": [["Sn", "2a", 0.1928, 0, 0.3297], ["H", "2a", 0.356, 0.519, 0.9984], ["H", "2a", 0.4775, 0.527, 0.0945], ["F", "2a", 0.1175, 0.1614, 0.6312], ["F", "2a", 0.4045, 0.6869, 0.5361]], "relaxed_in": "r²SCAN+rVV10", "starting_structure": "a calculated one from the Alexandria database"}, "ground_state": {"method": "r²SCAN+rVV10", "program": "dft", "energy_above_hull_meV_per_atom": 22, "magnetic_order": "none"}, "notes_on_the_results": {"notes": ["Without the coupling, neither edge is a threefold level that lies clear of the other bands, so no split-off energy is given.", "Spins at the valence edge: the band's two branches lie 9.0 meV apart. The edge lies 0.180 Å⁻¹ from Γ, where time reversal makes them meet, and 8.6 meV higher than the band there. Near Γ they have no splitting that is linear in k, or one with a coefficient under 0.05 eV Å. The fit gives about 0.047, which is too small to be resolved here.", "Spins at the conduction edge: the band's two branches lie 14 meV apart. The edge lies 0.035 Å⁻¹ from the zone-boundary point k = (0.5, 0, −0.5), where time reversal makes them meet, and 1.8 meV lower than the band there. Near that point they part by 2αk, with a linear coefficient α of 0.24 eV Å roughly along [3 0 1] and next to nothing across it. The spins keep mostly to one axis, roughly along [1 0 −3]. Their component along it makes up 100% of their squared length, with each direction of k weighted by its splitting squared. Rashba's pattern makes up 52% of the spins' squared length, with the same weights.", "The remaining notes are on the crystal's structure and ground state.", "The crystal's relaxation moved far from the starting structure."]}, "run_times": {"this_property": ["r²SCAN single point, 2 runs (10 atoms): 5 s (60 k-points) and 30 s (280 k-points) on 4 vCPUs (Intel Xeon).", "r²SCAN single point with band energies, 3 runs (10 atoms, 60 k-points): from 7 s (bands at 10 k-points) to 25 s (bands at 134 k-points) on 4 vCPUs (Intel Xeon), summing to 52 s.", "r²SCAN+SOC single point with band energies (10 atoms, 60 k-points, with a search for the band edges over many further k-points): 19 s on 16 vCPUs (Intel Xeon).", "Together these used 11 vCPU-minutes."]}}